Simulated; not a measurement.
{"formula": "Ba4Sb6O19", "space_group": "I23", "property": "point defect", "of": {"defect": "C on O's site", "site": ["O", "24f", 0.0179, 0.2907, 0.6575]}, "method": {"name": "HSE06 supercell at one k-point, with the atoms held where r²SCAN left them after a search in PBEsol, and corrected for its size", "program": "VASP 6.6.1, with our DFT code for the band gap and the permittivities, and pydefect 0.10.1 for the correction", "known_error": "Only two deep acceptors' levels were checked, which were 0.06 and 0.13 eV deeper than measured."}, "notes": ["The remaining notes are on the crystal's structure and ground state.", "The gap in r²SCAN is typically 20 to 30% too narrow, by our tests."], "caution": "Some of these results are doubtful; see the notes after them.", "values": {"host_band_gap_eV": 2.78, "stable_charges": null, "transition_levels": [{"charges": "+4/+2", "above_valence_band_eV": 0.2, "below_conduction_band_eV": 2.58}, {"charges": "+2/+1", "above_valence_band_eV": 1.67, "below_conduction_band_eV": 1.11}, {"charges": "+1/-1", "above_valence_band_eV": null, "below_conduction_band_eV": null}]}, "structure": {"cell": {"a": 9.558}, "sites": [["Ba", "8c", 0.1518, 0.1518, 0.1518], ["Sb", "12e", 0.1596, 0.5, 0], ["O", "2a", 0, 0, 0], ["O", "12d", 0.363, 0, 0], ["O", "24f", 0.0179, 0.2907, 0.6575]], "relaxed_in": "r²SCAN", "starting_structure": "a calculated one from the Alexandria database"}, "ground_state": {"method": "r²SCAN", "program": "our DFT code", "energy_above_hull_meV_per_atom": 0, "magnetic_order": "none"}, "notes_on_the_results": {"notes": ["Charges from +4 to −2 were calculated, in a supercell of 58 atoms whose images lie 9.6 Å apart. There, at one k-point, VASP relaxed 25 defect structures with PBEsol, and then, with r²SCAN, the best at each charge that the defect held. A relaxation stops, often at its first step in the second functional, once it is predicted to gain under 4 meV more in the first or 8 meV in the second, and that gain is counted. One that runs out of steps may have up to 50 meV left. The size correction (after Kumagai and Oba) uses a static permittivity of 10.2. Of three sites it is on the one that is lowest at a charge of −2, by 0.38 and 3.30 eV in PBEsol. Its other charges were started only there, and on another site its levels may differ.", "VASP then ran HSE06 on six of the defect's structures and on the perfect cell, with the atoms held. Those are the states that were stable in r²SCAN or might become so, and the hybrid hasn't tested any other charge. The valence-band top is the perfect cell's highest level, moved by r²SCAN's step from its k-point to the true top, and the gap of 2.8 eV is HSE06's by our DFT code. These values leave out spin–orbit coupling, which narrows the ground state's gap by 0.02 eV.", "The study in r²SCAN has these doubts. The closed shell at a charge of 0 came out unstable beside a stable open one, from whose structure it wasn't started. So a lower form or spin of it may have been missed, and its energy and levels aren't settled. That charge may be the lowest in mid-gap, so the energy there isn't settled. The hybrid ran only on its structures, so a level beside a charge of 0 isn't settled here either.", "As the Fermi level rises through the gap, the defect's charge seems to go from +4 to +2, then +1, then −1. (+4/+2) lies 0.20 eV above the valence-band top and 2.58 eV below the conduction-band bottom. It takes more than one electron at once (negative U), and there the charge +3 lies 0.34 eV higher. (+2/+1) lies 1.67 eV above the valence-band top and 1.11 eV below the conduction-band bottom. (+1/−1) isn't settled, and came out 1.70 eV above the valence-band top and 1.07 eV below the conduction-band bottom. It takes more than one electron at once (negative U), and there the charge 0 lies 0.21 eV higher.", "Counting from the valence-band top, the study from r²SCAN's energies, in the same gap, has (+4/+2) at 0.16 eV; (+2/+1) at 1.44 eV; (+1/−1) at 1.61 eV. Not all of that study's levels are settled.", "At a charge of −1, with one unpaired electron and 74% of the atoms' spin on one C, it has 2 Sb at 2.09 Å and 2 Ba at 2.80 to 2.98 Å, where O had 2 Sb at 1.97 to 2.01 Å and 1 Ba at 2.78 Å, and lies 0.3 Å off the site. At a charge of +1, with one unpaired electron and 64% of the atoms' spin on one C, it has 1 O at 1.35 Å and 2 Sb at 2.07 to 2.16 Å, where O had 2 Sb at 1.97 to 2.01 Å and 1 Ba at 2.78 Å, and lies 1.0 Å off the site. At a charge of +2, it has 2 O at 1.38 Å and 1 Sb at 2.12 Å, where O had 2 Sb at 1.97 to 2.01 Å and 1 Ba at 2.78 Å, and lies 1.4 Å off the site, and one Sb atom has moved 0.8 Å off its site. At a charge of +4, it has 2 O at 1.26 Å and 1 Sb at 2.12 Å, where O had 2 Sb at 1.97 to 2.01 Å and 1 Ba at 2.78 Å, and lies 2.2 Å off the site, and one O atom has moved 1.1 Å off its site.", "At a charge of +4, HSE06 leaves a force of 1.3 eV/Å, net of any in the perfect cell, on an atom, so that state might gain up to some tenths of an eV by relaxing.", "So near the valence-band top, and at so high a charge, (+4/+2) may not lie in the gap at all, given the error of the correction for the cell's size.", "No charge more positive than +4 was calculated, though it may reach one, so a level may be missing. At a charge of +4 it has moved so far that it is really an interstitial beside a vacancy. Only the nearest neighbours are listed, so longer bonds may be left out.", "In the study in r²SCAN, the last hole at a charge of +4 is bound hardly more deeply, if at all, than one that traps itself in the perfect crystal, which gains 0.92 eV with its self-interaction avoided. So it may belong or pass to the host, and that charge may not be stable. HSE06 often makes so wide a gap too narrow, by a few tenths of an eV or, in the widest, by over 2 eV, so levels may lie further from one edge or both than is given, and one just inside the true gap may be missed."]}, "run_times": {"this_property": ["Our DFT code, HSE06 single point (29 atoms, 3×3×3 k-mesh): 60 s on 16 vCPUs (Intel Xeon).", "Our DFT code, r²SCAN single point with band energies (29 atoms, 4×4×4 k-mesh, bands at 4 k-points): 27 s on 4 vCPUs (Intel Xeon).", "Our DFT code, r²SCAN DFPT Γ-point phonons, permittivity and Born charges with their ground state (29 atoms, 32 k-points, 32-point k-mesh for the field's response in a reduced basis): 14 min on 16 vCPUs (Intel Xeon).", "pydefect, finite-size charge corrections, 33 runs: 1 to 3 s each on 4 vCPUs (AMD EPYC), summing to 72 s.", "Its runs, timed or not, include those on the perfect crystal, and the semilocal search for the defect's structures."]}}